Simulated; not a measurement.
{"formula": "Ca4Se3S", "space_group": "P2/c", "property": "Bader charges", "method": {"name": "r²SCAN+rVV10, with Bader's analysis of the density", "program": "our DFT code", "known_error": "In our tests on over 100 crystals, our DFT code's and VASP's mean charges of an element differed by 0.01 e in the median, and by about 0.3 e at most, in perchlorates, where our DFT code's match a calculation with all the electrons."}, "notes": ["A Bader charge is not an oxidation state: in a salt it's usually smaller, and in an alloy it also counts how the atoms share the space.", "Our own script averages the atoms' charges, and gives any maximum of the density on a bond between two like atoms of a non-metal or metalloid to those atoms.", "The remaining notes are on the crystal's structure and ground state.", "The gap in r²SCAN+rVV10 is typically 20 to 30% too narrow, by our tests."], "values": {"mean_charges_e": {"Ca": 1.5, "Se": -1.49, "S": -1.53}, "mean_basin_volumes_Å3": {"Ca": 13.6, "Se": 37.2, "S": 34.1}}, "structure": {"cell": {"a": 7.165, "b": 8.275, "c": 7.164, "beta": 109.47}, "sites": [["Ca", "4g", 0.2518, 0.129, 0.0043], ["Ca", "4g", 0.2572, 0.3789, 0.4986], ["Se", "2e", 0, 0.1258, 0.25], ["Se", "2e", 0, 0.6243, 0.25], ["Se", "2f", 0.5, 0.8742, 0.25], ["S", "2f", 0.5, 0.3762, 0.25]], "relaxed_in": "r²SCAN+rVV10", "starting_structure": "a calculated one from the Alexandria database"}, "ground_state": {"method": "r²SCAN+rVV10", "program": "our DFT code", "energy_above_hull_meV_per_atom": 6, "magnetic_order": "none"}, "run_times": {"this_property": ["Our DFT code, r²SCAN+rVV10 single point with Bader charges (16 atoms, 120 k-points): 18 s on 16 vCPUs (AMD EPYC)."]}}